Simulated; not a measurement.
{"formula": "Ag6OF4", "space_group": "Cc", "property": "effective masses", "method": {"name": "r²SCAN without spin–orbit coupling or phonons, as the bare bands' conductivity masses, averaged over each edge's carriers at 300 K", "program": "The DFT code and BoltzTraP2 26.3.1"}, "notes": ["A carrier's mass is the harmonic mean over directions.", "The distance to the next band is the least at one k-point, among the states within 0.1 eV of the edge.", "Coordinates of k are in the reciprocal axes of the conventional cell.", "The remaining notes are on the crystal's structure and ground state.", "r²SCAN puts Cu's and Ag's filled d levels too high, so such a compound's gap is typically 1 to 2 eV too narrow, and can close."], "caution": "Some of these results are doubtful; see the notes after them.", "values": {"electron_mass_mₑ": 0.73, "electron_masses_by_direction_mₑ": {"at 9° from the normal to the ab plane": 0.58, "along b": 0.63, "at 9° from a": 1.2}, "electron_density_of_states_mass_mₑ": 0.75, "effective_density_of_conduction_states_at_300_K_per_cm3": 1.6e+19, "conduction_bottom_at": "Γ", "distance_to_the_next_conduction_band_eV": 0.84, "hole_mass_mₑ": 2.7, "hole_masses_by_direction_mₑ": {"normal to the ab plane": 1.1, "along a": 9.3, "along b": 9.9}, "hole_density_of_states_mass_mₑ": 5.5, "effective_density_of_valence_states_at_300_K_per_cm3": 3.3e+20, "valence_top_at": "zone-boundary point k = (1, 0, 0)", "distance_to_the_next_valence_band_eV": 0.06}, "structure": {"cell": {"a": 10.208, "b": 6.476, "c": 10.427, "beta": 102.3}, "sites": [["Ag", "4a", 0, 0.0211, 0], ["Ag", "4a", 0.0783, 0.224, 0.7923], ["Ag", "4a", 0.0914, 0.3984, 0.5422], ["Ag", "4a", 0.1995, 0.1839, 0.3449], ["Ag", "4a", 0.3338, 0.1628, 0.0937], ["Ag", "4a", 0.4165, 0.2813, 0.7813], ["O", "4a", 0.4251, 0.4419, 0.1815], ["F", "4a", 0.1135, 0.2826, 0.1319], ["F", "4a", 0.2232, 0.4244, 0.896], ["F", "4a", 0.2711, 0.1613, 0.5775], ["F", "4a", 0.4061, 0.0185, 0.3689]], "relaxed_in": "r²SCAN", "starting_structure": "a calculated one from the Alexandria database"}, "ground_state": {"method": "r²SCAN", "program": "dft", "energy_above_hull_meV_per_atom": 58, "magnetic_order": "none"}, "notes_on_the_results": {"notes": ["The gap of these bands, 0.29 eV, is well under HSE06's with spin–orbit coupling, 1.02, so their edges may be other states than the real ones, or have other shapes."], "on_the_method": {"known_error": "These bands' gap is far from HSE06's, which our tests don't cover, and a light band's mass can then be off by a factor of two or more."}}, "run_times": {"this_property": ["r²SCAN single point with band energies, 5 runs (22 atoms, 64 k-points): from 24 s (bands at 57 k-points) to 1.7 min (bands at 320 k-points) on 16 vCPUs (AMD EPYC), summing to 5.9 min.", "r²SCAN single point with band energies (22 atoms, 64 k-points, bands at 1 k-point): 36 s on 4 vCPUs (AMD EPYC).", "BoltzTraP2, band interpolation and Boltzmann transport (22 atoms, 6 bands, 574 irreducible k-points): 5 s on 4 vCPUs (AMD EPYC).", "Together these used 97 vCPU-minutes."]}}